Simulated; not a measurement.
{"formula": "SrLaGaGe", "space_group": "Amm2", "property": "Bader charges", "method": {"name": "r²SCAN, with Bader's analysis of the density", "program": "our DFT code", "known_error": "In our tests on over 100 crystals, our DFT code's and VASP's mean charges of an element differed by 0.01 e in the median, and by about 0.3 e at most, in perchlorates, where our DFT code's match a calculation with all the electrons."}, "notes": ["A Bader charge is not an oxidation state: in a salt it's usually smaller, and in an alloy it also counts how the atoms share the space.", "Our own script averages the atoms' charges, and gives any maximum of the density on a bond between two like atoms of a non-metal or metalloid to those atoms.", "Electrons between the atoms, as in an electride, count as an atom's unless the density has a maximum there."], "structure": {"cell": {"a": 4.224, "b": 4.69, "c": 11.498}, "sites": [["Sr", "2a", 0, 0, 0], ["La", "2b", 0.5, 0, 0.2741], ["Ga", "2b", 0.5, 0, 0.5728], ["Ge", "2a", 0, 0, 0.7124]], "relaxed_in": "r²SCAN", "starting_structure": "a calculated one from the Alexandria database"}, "values": {"mean_charges_e": {"Sr": 1.29, "La": 1.31, "Ga": -1.1, "Ge": -1.5}, "mean_basin_volumes_Å3": {"Sr": 21.0, "La": 27.6, "Ga": 31.9, "Ge": 33.3}}, "ground_state": {"method": "r²SCAN", "program": "our DFT code", "energy_above_hull_meV_per_atom": 73, "magnetic_order": "none"}, "run_times": {"this_property": ["Our DFT code, r²SCAN single point with Bader charges (4 atoms, 1,760 k-points): 55 s on 4 vCPUs (Intel Xeon)."]}}